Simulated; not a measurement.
{"formula": "Zn0.636Cd0.364S", "space_group": "F-43m", "property": "random alloy", "of": {"alloy": "Zn1-xCdxS", "x": 0.364}, "method": {"name": "r²SCAN on a special quasirandom cell of 110 atoms, at 0 K and without the entropy of mixing; the gap is HSE06's without spin–orbit coupling, self-consistent on one k-point, plus what a dense mesh adds in the end members, and with degenerate band edges averaged", "program": "The DFT code, and icet 4.0 for the arrangement", "known_error": "In our tests on 14 alloys of tetrahedral semiconductors, the gap (with spin–orbit coupling, where that was calculated) was on average 0.2 eV narrower than the measured one (mostly at low temperature); outside the nitrides the bowing was on average 0.1 eV off, and usually too small; and six alloys' interaction parameters lay on average 0.03 eV from those fitted to phase diagrams, usually above."}, "notes": ["The gap with spin–orbit coupling is HSE06's, less the 0.02 eV that the coupling takes from the end members' gaps in r²SCAN, in proportion.", "The distances are means over each shared site's 4 nearest atoms.", "The formation energy is relative to hcp Cd, hcp Zn and orthorhombic S₈.", "Our list of phases has no other structure of this formula, so none was compared."], "structure": {"cell": {"a": 5.563}, "sites": [[{"Zn": 0.636, "Cd": 0.364}, "4a", 0, 0, 0], ["S", "4c", 0.25, 0.25, 0.25]], "relaxed_in": "r²SCAN", "starting_structure": "one between the relaxed ZnS and CdS, both begun in the structure of ZnS, which is a measured one from the Crystallography Open Database"}, "values": {"band_gap_eV": 2.76, "band_gap_with_spin_orbit_eV": 2.74, "gap_type": "direct", "valence_top_at": "Γ", "conduction_bottom_at": "Γ", "bowing_at_this_x_eV": 0.66, "end_members_gaps_in_this_structure_eV": {"ZnS": 3.38, "CdS": 2.11}, "mixing_energy_meV_per_atom": 15.9, "interaction_parameter_eV_per_shared_site": 0.138, "formation_energy_eV_per_atom": -0.902, "density_g_per_cm3": 4.42, "volume_Å3_per_atom": 21.52, "volume_above_vegards_law_percent": -0.2, "mean_nearest_neighbour_distances_Å": {"Zn–S": 2.35, "Cd–S": 2.52}}, "ground_state": {"method": "r²SCAN", "program": "dft", "energy_above_hull_meV_per_atom": 16}, "notes_on_the_results": {"notes": ["The structure is the supercell's average, in ZnS's symmetry, and the atoms lie up to 0.26 Å from its sites. A learned potential took the relaxation's first steps, and DFT finished it."]}, "run_times": {"this_property": ["r²SCAN single point, 6 runs (2 atoms): from 1 s (9×9×9 k-mesh) to 9 s (440 k-points) on 4 vCPUs, summing to 27 s.", "r²SCAN relaxation, 2 runs (2 atoms, 6×6×6 k-mesh): 2 s (3 steps) and 3 s (4 steps) on 4 vCPUs.", "r²SCAN relaxation (110 atoms, 2×2×2 k-mesh, 3 steps): 6.8 min on 16 vCPUs (AMD EPYC).", "r²SCAN single point with band energies, 6 runs (2 atoms): from 1 s (6×6×6 k-mesh, bands at 2 k-points) to 4 s (55 k-points, bands at 2 k-points) on 4 vCPUs, summing to 12 s.", "r²SCAN single point with band energies (110 atoms, 1 k-point, bands at 1 k-point): 2.0 min on 16 vCPUs (AMD EPYC).", "The learned potential PET-MAD, first guess at the structure, which DFT may not use (2 atoms): 12 s on 4 vCPUs (Intel Xeon).", "The learned potential PET-MAD, relaxations of the shaken end members, with the choice of their supercell (110 atoms): 82 s on 4 vCPUs (AMD EPYC).", "HSE06 single point with band energies, 4 runs (2 atoms, bands at 2 k-points): from 10 s (6×6×6 k-mesh) to 14 s (55 k-points) on 16 vCPUs, summing to 47 s.", "icet and the learned potential PET-MAD, search for a special quasirandom structure, and its relaxation to start DFT from (110 atoms): 38 s on 4 vCPUs (Intel Xeon).", "r²SCAN+SOC single point with band energies, 2 runs (2 atoms, 55 k-points, bands at 2 k-points): 10 to 11 s each on 4 vCPUs (AMD EPYC).", "HSE06 single point with unfolded bands (110 atoms, 1 k-point, bands at 1 k-point): 9.1 min on 32 vCPUs (AMD EPYC).", "Together these used 7.6 vCPU-hours.", "Its runs, timed or not, include those on its pure end members."]}}